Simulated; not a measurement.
{"formula": "AgBr", "space_group": "Fm-3m", "property": "each d shell's own U and V, and the gap and moments with them", "method": {"name": "linear response for U and V, starting from the crystal as relaxed in r²SCAN", "program": "dft", "settings": {"element": "Ag"}, "run_in": "PBEsol+U+V", "as_run": ["Linear response in the DFT code, in PBEsol, gives this crystal no U. Ag has a full d shell, with every orbital at least 99% filled, and a full shell barely responds to a shift of its levels, so that a U from it would mean nothing."], "in_general": "U, the repulsion within a d shell, and V, that with the ligands' p shells, come from their occupations' response to shifted levels, self-consistently in PBEsol, on the ground state's structure and magnetic order. A U belongs to its functional and orbitals, here the 2+ ions'. Gaps missed measured ones by 0.7 eV on average. A 3d oxide's valence top can be falsely O p, as in LiCoO₂. The DFT code calculates the states, their responses and each U and V. Our own scripts take means, gaps and orbitals' shares from its outputs, and the middle of any V that it gives only as a range."}, "values": {"mean_U_by_linear_response_in_eV": null, "mean_V_to_the_ligands_by_linear_response_in_eV": null, "band_gap_by_PBEsol+U+V_in_eV": null, "largest_moment_of_an_atom_by_PBEsol+U+V_in_μB": null, "d_share_of_the_valence-band_top_by_PBEsol+U+V_in_%": null}, "structure": {"cell": {"a": 5.785}, "sites": [["Ag", "4a", 0, 0, 0], ["Br", "4b", 0.5, 0.5, 0.5]], "relaxed_in": "r²SCAN", "starting_structure": "a measured one from the Crystallography Open Database"}, "notes_on_the_results": {"notes": ["Linear response in the DFT code, in PBEsol, gives this crystal no U. Ag has a full d shell, with every orbital at least 99% filled, and a full shell barely responds to a shift of its levels, so that a U from it would mean nothing."]}, "run_times": {"this_calculation": ["PBEsol+U+V ground state (2 atoms, 3×3×3 k-mesh): 1 s on 4 vCPUs (Intel Xeon)."]}}